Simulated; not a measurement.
{"formula": "C8H8O4F2", "space_group": "P-1", "property": "orbital make-up of the electronic states", "method": {"name": "r²SCAN+rVV10, with Löwdin's projections of the states", "program": "our DFT code", "known_error": "In our tests on 61 crystals, our DFT code and VASP agreed within 0.05 eV on a centre and 1 point on a share nine times in ten, but another choice of orbitals often changes a share by 10 to 60% of itself, and typically moves a centre by 0.1 eV, or by 0.3 for an early metal's d and 0.7 for a metal's p."}, "notes": ["Our DFT code projects the states on free atoms' orbitals, made orthogonal by Löwdin's method, and our own script averages over energy, so counts and shares are approximate.", "A shell's centre is the mean energy of the middle 80% of its filled states, over all its element's atoms, and its marks are the means around their 10% and 90% points. Its count includes its share of the bonds, so a formally empty shell has one too.", "What a shell has below the lowest energy that is counted, as in the 2s bands of N, O and F, is left out, so its count can be short.", "Energies are from the valence-band top, and states are counted down to −12 eV. A shell may have gaps between its marks, so its centre is a mean and needn't be a level. Weight in a distant band can pull a mark far out, and the centre too.", "The shares of the highest filled and the lowest empty state are means over any states that are degenerate with them. Those within 0.3 eV can differ, since a flatter band nearby can outweigh that state.", "The rest of the states lies in shells that aren't named, such as most elements' outer s, or in no orbital, as between the atoms.", "The remaining notes are on the crystal's structure and ground state.", "In a crystal of molecules, the gap in r²SCAN+rVV10 was typically 35 to 45% narrower than by G₀W₀ in our tests."], "values": {"filled_shells": {"C 2p": {"electrons_per_atom": 2.5, "centre_eV": -5.35, "lower_mark_eV": -9.1, "upper_mark_eV": -1.6}, "H 1s": {"electrons_per_atom": 0.7, "centre_eV": -5.36, "lower_mark_eV": -9.8, "upper_mark_eV": -2.6}, "O 2p": {"electrons_per_atom": 4.4, "centre_eV": -3.86, "lower_mark_eV": -7.7, "upper_mark_eV": -1.2}, "F 2p": {"electrons_per_atom": 5.2, "centre_eV": -6.04, "lower_mark_eV": -9.1, "upper_mark_eV": -3.3}}, "shares_within_0.3_eV_of_the_valence_band_top_percent": {"C 2p": 69, "F 2p": 15, "O 2p": 14, "the rest": 1}, "shares_within_0.3_eV_of_the_conduction_band_bottom_percent": {"C 2p": 70, "O 2p": 22, "F 2p": 4, "H 1s": 1, "the rest": 3}, "shares_of_the_highest_filled_state_percent": {"C 2p": 70, "F 2p": 17, "O 2p": 11, "H 1s": 1, "the rest": 1}, "shares_of_the_lowest_empty_state_percent": {"C 2p": 73, "O 2p": 22, "F 2p": 3, "H 1s": 1, "the rest": 2}}, "structure": {"cell": {"a": 5.5, "b": 6.356, "c": 6.176, "alpha": 104.88, "beta": 106.74, "gamma": 95.74}, "sites": [["C", "2i", 0.0589, 0.4128, 0.033], ["C", "2i", 0.167, 0.8261, 0.5889], ["C", "2i", 0.3103, 0.4423, 0.1581], ["C", "2i", 0.439, 0.2651, 0.2257], ["H", "2i", -0.0281, 0.7353, 0.4873], ["H", "2i", 0.0542, 0.7524, 0.0186], ["H", "2i", 0.1686, 0.953, 0.7463], ["H", "2i", 0.2546, 0.9001, 0.4818], ["O", "2i", 0.3262, 0.0771, 0.1815], ["O", "2i", 0.309, 0.6621, 0.6602], ["F", "2i", 0.4647, 0.6416, 0.2283]], "relaxed_in": "r²SCAN+rVV10", "starting_structure": "a measured one from the Crystallography Open Database"}, "ground_state": {"method": "r²SCAN+rVV10", "program": "our DFT code", "energy_above_hull_meV_per_atom": 305, "magnetic_order": "none"}, "notes_on_the_results": {"notes": ["The remaining notes are on the crystal's structure and ground state.", "Its volume ends 10% smaller and its cell's c ends 6% shorter than in the measured structure from which it began. The calculation leaves out thermal and zero-point expansion."]}, "run_times": {"this_property": ["Our DFT code, r²SCAN+rVV10 single point with density of states (22 atoms, 100 k-points, 990-point k-mesh for the density of states): 36 s on 16 vCPUs (AMD EPYC)."]}}